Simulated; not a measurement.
{"formula": "BaSr2MnO5", "space_group": "I4/mcm", "property": "relaxed structure and formation energy", "method": {"name": "r²SCAN+U (U = 1.7 eV on Mn)", "program": "dft", "known_error": "On oxides and halides with a U in our tests, it missed measured formation enthalpies by 0.03 eV per atom and volumes by 1% on average. Its competing phases and elements may have used any of our builds. Put on one zero, their energies agreed within 0.13 meV per atom in nine of ten, but about one magnetic run in fifty ended in another state."}, "notes": ["A learned potential took the relaxation's first steps, and DFT finished it. No distortion of lower symmetry was looked for, except any that an order of spins or orbitals brings, so the crystal may be unstable against one.", "The hull is built from a list of measured and predicted phases of these elements, in the same method. Most of those were relaxed by a learned potential and then loosely by DFT, which in a few left the potential's cell as it was.", "The energies of the metals with a U, and of O₂, F₂ and Cl₂, each have a shift that is fitted to measured formation enthalpies.", "A label such as O1 counts that element's sites, in the structure's order.", "The formation energy is relative to bcc Ba, fcc Sr (ferromagnetic in r²SCAN, unlike the real metal; the moments lower that metal by about 8 meV per Sr atom), Mn's fitted energy and O₂'s fitted energy.", "Our list of phases has no other structure of this formula, so none was compared.", "In our tests on oxides, the gap in r²SCAN with a U missed measured ones by 0.5 eV on average, and was about as often too wide as too narrow.", "r²SCAN+U can choose the wrong magnetic order, or give one to a crystal that really has none."], "caution": "Some of these results are doubtful; see the notes after them.", "values": {"formation_energy_eV_per_atom": -2.709, "energy_above_hull_meV_per_atom": 75, "band_gap_eV": 1.46, "gap_is_direct": false, "least_direct_gap_eV": 1.53, "density_g_per_cm3": 5.36, "volume_Å3_per_atom": 15.41, "magnetic_order": "antiferromagnetic", "kind_of_order_is_decided_in_this_method": true, "net_moment_μB_per_formula_unit": 0.0, "dimensions_of_bonding": 3, "is_polar": false, "nearest_neighbours_Å": {"Mn–O": 1.77, "Sr–O": 2.5, "Ba–O": 2.88}, "neighbours": {"Ba": "10 O (2 at 2.88 and 8 at 2.97 Å)", "Sr": "8 O (2 at 2.50, 2 at 2.55 and 4 at 2.75 Å)", "Mn": "4 O at 1.77 Å [MnO₄ tetrahedron, angles 94 to 117°]", "O1": "4 Sr at 2.55 Å and 2 Ba at 2.88 Å", "O2": "1 Mn at 1.77 Å, 3 Sr (1 at 2.50 and 2 at 2.75 Å) and 2 Ba at 2.97 Å"}, "shortest_distances_of_other_pairs_Å": {"Sr–Mn": 3.37, "Ba–Mn": 3.47, "Sr–Sr": 3.49, "Ba–Sr": 3.85}, "lowest_mixture_of_other_formulas": [{"formula": "Ba4SrMn2O9", "space_group": "P321", "share_of_atoms": 0.444, "formation_energy_eV_per_atom": -2.723, "structure_is_by_analogy": true}, {"formula": "Sr2MnO4", "space_group": "I4/mmm", "share_of_atoms": 0.389, "formation_energy_eV_per_atom": -2.74, "structure_is_from": "the Materials Project"}, {"formula": "SrO", "space_group": "Fm-3m", "share_of_atoms": 0.167, "formation_energy_eV_per_atom": -3.05, "structure_is_from": "the Materials Project"}], "energy_above_that_mixture_meV_per_atom": 75}, "structure": {"cell": {"a": 6.938, "c": 11.521}, "sites": [["Ba", "4a", 0, 0, 0.25], ["Sr", "8h", 0.178, 0.678, 0], ["Mn", "4b", 0, 0.5, 0.25], ["O", "4c", 0, 0, 0], ["O", "16l", 0.1324, 0.6324, 0.3544]], "relaxed_in": "r²SCAN+U (U = 1.7 eV on Mn)", "before_relaxation": {"source": "a calculated one from the Alexandria database", "space_group": "I4/mcm", "cell": {"a": 7.023, "c": 11.678}, "sites": [["Ba", "4a", 0, 0, 0.25], ["Sr", "8h", 0.179, 0.679, 0], ["Mn", "4b", 0, 0.5, 0.25], ["O", "4c", 0, 0, 0], ["O", "16l", 0.1332, 0.6332, 0.3548]]}}, "notes_on_the_results": {"notes": ["Through its 10 O, Ba shares faces with 8 Sr, edges with 4 Ba and 4 Mn, and corners with 2 Ba and 8 Sr. Through its 8 O, Sr shares faces with 4 Ba and 5 Sr, edges with 2 Mn, and corners with 4 Ba, 2 Sr and 2 Mn. Through its 4 O, Mn shares edges with 4 Ba and 4 Sr, and corners with 4 Sr.", "Occupations of the d shells' natural orbitals, out of 1 for each spin, with U = 1.7 eV on Mn: Mn, majority 1.00, 0.98 × 2, 0.49 × 2 and minority 0.32 × 2, 0.22, 0.19, 0.17.", "The electrons with a U may settle in several states, and this is the lowest that a search found in this cell.", "The band gap is indirect, from Γ to a point near k = (0.33, 0.33, 0). The least direct gap lies at a point near k = (0.07, 0.07, 0). Here k is in the reciprocal axes of the conventional cell."]}, "run_times": {"relaxation_and_ground_state": ["The learned potential PET-OMat, first guess at the structure, which DFT may not use (18 atoms): 11 s on 4 vCPUs (AMD EPYC).", "r²SCAN+U single point, 15 runs: from 7 s (18 atoms, 3×3×3 k-mesh, light settings) to 41 s (18 atoms, 128 k-points, spin-polarised) on 4 vCPUs (AMD EPYC), summing to 4.9 min.", "r²SCAN+U single point (36 atoms, 16 k-points, spin-polarised, light settings): 12 s on 16 vCPUs (AMD EPYC).", "r²SCAN+U search for the lowest filling of the orbitals, 2 runs (18 atoms, 16 k-points, spin-polarised, light settings): 13 to 30 s each on 4 vCPUs (AMD EPYC).", "r²SCAN+U relaxation (18 atoms, 32 k-points, spin-polarised, 5 steps): 15 s on 16 vCPUs (AMD EPYC).", "r²SCAN+U single point with band energies, 2 runs (18 atoms, 128 k-points, spin-polarised): 17 s (bands at 12 k-points) and 26 s (bands at 42 k-points) on 16 vCPUs (AMD EPYC).", "Together these used 42 vCPU-minutes."]}}